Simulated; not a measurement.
{"formula": "TaFe4Pd", "space_group": "F-43m", "property": "electric field gradients and quadrupole couplings", "method": {"name": "r²SCAN", "program": "dft", "known_error": "In our tests on 74 crystals, none a known magnet or with a U, 83 quadrupole couplings lay typically 10% from the measured ones, but small ones can be far off, and in four salts with nearly degenerate d orbitals Fe's Mössbauer splittings were mostly 1.6 to 3 times too large."}, "notes": ["The gradients are for atoms at rest. Vzz is the tensor's principal value of largest size.", "Spin–orbit coupling is left out, which can move the gradients at and beside Ta. In our tests it moved some heavy elements' by next to nothing, and Bi's in Bi₂Se₃ by over half.", "The gradients are those of the magnetic state, whose order, uneven filling of the orbitals or slight distortion can give a site a gradient or an asymmetry that the structure's symmetry forbids. Where it makes a site's atoms differ, the largest is given.", "The remaining notes are on the crystal's structure and ground state.", "r²SCAN puts the magnetic metals Cr, Fe and Co too low in energy beside many of their compounds, so one that has been made can seem unstable, most of all where that element is among its competing phases.", "The magnetic orders were compared without spin–orbit coupling, which is strong on Ta, and can change which is lowest.", "r²SCAN can give a metal moments that are too large, or that the real one lacks, and can choose the wrong order."], "structure": {"cell": {"a": 6.8}, "sites": [["Ta", "4a", 0, 0, 0], ["Fe", "16e", 0.626, 0.626, 0.626], ["Pd", "4c", 0.25, 0.25, 0.25]], "relaxed_in": "r²SCAN", "starting_structure": "a calculated one from the Alexandria database"}, "values": {"sites": {"Ta": {"Vzz_1e21_V_per_m2": 0.0}, "Fe": {"Vzz_1e21_V_per_m2": -5.76, "asymmetry": 0.0, "Vzz_axis": "along ⟨111⟩"}, "Pd": {"Vzz_1e21_V_per_m2": 0.0}}}, "ground_state": {"method": "r²SCAN", "program": "dft", "energy_above_hull_meV_per_atom": 57, "magnetic_order": "ferrimagnetic"}, "notes_on_the_results": {"notes": ["Among the atoms of Fe, Vzz lies along 4 different directions.", "By Löwdin's projections, Fe's d orbitals hold 6.77 electrons, and dxy + dx²−y² − (dxz + dyz)/2 − dz² is −0.09, with z along the axis of Vzz. These counts move charge from anions to cations, so they compare only between sites with like neighbours, and to about 0.03 electron. A positive imbalance makes Vzz more positive, but uneven p orbitals, which aren't counted, often outweigh it."]}, "run_times": {"this_property": ["r²SCAN single point with electric field gradients (6 atoms, 17×17×17 k-mesh, spin-polarised): 33 s on 16 vCPUs (AMD EPYC).", "r²SCAN single point with electric field gradients (6 atoms, 13×13×13 k-mesh, spin-polarised): 47 s on 4 vCPUs (AMD EPYC).", "r²SCAN single point (6 atoms, 10×10×10 k-mesh, spin-polarised): 50 s on 4 vCPUs (AMD EPYC).", "Together these used 15 vCPU-minutes."]}}